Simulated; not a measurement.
{"formula": "Sn3(PO4)2", "space_group": "P2_1/c", "property": "dielectric response", "method": {"name": "r²SCAN perturbation theory, at 0 K", "program": "dft", "known_error": "In our tests against measurements, in r²SCAN, electronic permittivities of main-group and closed-shell compounds were typically 4% too high (65 crystals), and static ones under 20 were 4% off (85, mostly measured at room temperature)."}, "notes": ["The indices and the reflectance, at normal incidence, hold well below the gap and above the vibrations, and the polarisability is by Clausius and Mossotti's relation. A single permittivity is a mean over directions, and the single index and the reflectance follow from the mean electronic permittivity. The principal indices are listed lowest first, and the birefringence is their spread.", "Tensors have x along a and y in the plane of a and b, and a Born tensor is that of the atom at its site's listed position, with a row for each direction of the field. An element's sites are numbered in the structure's order.", "The listed frequencies are harmonic, at Γ and transverse, with each degenerate set given once. Stability away from Γ wasn't calculated.", "The values leave out spin–orbit coupling.", "The remaining notes are on the crystal's structure and ground state.", "The gap in r²SCAN is typically 20 to 30% too narrow, by our tests."], "caution": "Some of these results are doubtful; see the notes after them.", "values": {"static_permittivity": 8.12, "electronic_permittivity": 3.32, "ionic_permittivity": 4.8, "refractive_index": 1.82, "principal_refractive_indices": [1.806, 1.814, 1.847], "birefringence": 0.041, "reflectance_below_the_gap": 0.085, "electronic_polarisability_Å3_per_formula_unit": 23.4, "static_permittivity_tensor": [[8.75, 0, 0.35], [0, 7.38, 0], [0.35, 0, 8.24]], "electronic_permittivity_tensor": [[3.38, 0, 0.06], [0, 3.29, 0], [0.06, 0, 3.29]], "born_charges_e": [{"site": "Sn1", "mean": 2.63, "tensor": [[2.47, -0.13, -0.05], [0.1, 2.67, 0.05], [-0.28, -0.08, 2.74]]}, {"site": "Sn2", "mean": 2.82, "tensor": [[2.84, -0.13, -0.5], [0.22, 2.7, -0.03], [-0.4, -0.18, 2.91]]}, {"site": "Sn3", "mean": 2.96, "tensor": [[3.37, 0.07, 0.49], [-0.05, 2.64, 0.16], [0.45, -0.03, 2.86]]}, {"site": "P1", "mean": 3.72, "tensor": [[3.72, 0.38, -0.81], [-0.08, 4.06, -0.23], [0.26, 0.45, 3.38]]}, {"site": "P2", "mean": 3.71, "tensor": [[3.3, 0.54, 0.26], [-0.28, 4.05, 0.08], [-0.06, 0.46, 3.79]]}, {"site": "O1", "mean": -1.88, "tensor": [[-1.38, -0.61, -0.35], [-0.63, -2.56, -0.97], [-0.45, -0.7, -1.68]]}, {"site": "O2", "mean": -1.89, "tensor": [[-2.08, 0.01, 1.41], [0.15, -1.0, -0.21], [0.98, -0.25, -2.6]]}, {"site": "O3", "mean": -2.08, "tensor": [[-1.77, 0.32, -0.75], [0.15, -2.74, 0.57], [-0.72, 0.68, -1.72]]}, {"site": "O4", "mean": -2.01, "tensor": [[-2.43, 1.09, -0.07], [0.8, -1.92, 0.52], [-0.24, 0.57, -1.67]]}, {"site": "O5", "mean": -1.87, "tensor": [[-1.76, -0.72, -0.44], [-0.95, -2.6, -0.49], [-0.47, -0.53, -1.26]]}, {"site": "O6", "mean": -2.03, "tensor": [[-2.45, -0.33, 1.01], [-0.05, -1.16, -0.22], [1.27, -0.26, -2.48]]}, {"site": "O7", "mean": -1.98, "tensor": [[-1.86, 0.64, -0.65], [0.53, -2.66, 0.16], [-0.72, 0.34, -1.42]]}, {"site": "O8", "mean": -2.1, "tensor": [[-1.98, 0.58, 0.45], [0.25, -1.47, 0.71], [0.38, 0.77, -2.86]]}], "infrared_active_frequencies_cm-1": [20, 27, 36, 42, 45, 53, 59, 65, 83, 97, 98, 103, 105, 111, 114, 122, 132, 140, 147, 165, 167, 178, 180, 183, 187, 193, 202, 209, 215, 221, 230, 265, 273, 286, 288, 324, 328, 343, 361, 362, 364, 368, 371, 447, 453, 463, 469, 524, 528, 531, 539, 561, 563, 570, 573, 605, 611, 634, 637, 917, 948, 953, 953, 976, 976, 981, 996, 1009, 1010, 1021, 1023, 1045, 1084, 1120, 1137], "permittivity_that_each_adds": [0.0, 0.03, 0.0, 0.03, 0.19, 0.32, 0.02, 0.03, 0.06, 0.21, 0.0, 0.16, 0.0, 0.0, 0.04, 0.01, 0.12, 0.29, 0.02, 0.04, 0.13, 0.12, 0.02, 0.08, 0.02, 0.13, 0.31, 0.18, 0.04, 0.25, 0.36, 0.21, 0.0, 0.07, 0.13, 0.24, 0.0, 0.0, 0.05, 0.05, 0.0, 0.01, 0.0, 0.02, 0.01, 0.0, 0.02, 0.01, 0.02, 0.02, 0.01, 0.01, 0.01, 0.01, 0.01, 0.08, 0.0, 0.03, 0.01, 0.08, 0.01, 0.01, 0.0, 0.01, 0.09, 0.03, 0.01, 0.1, 0.0, 0.08, 0.0, 0.0, 0.07, 0.04, 0.0], "other_optical_frequencies_cm-1": [35, 39, 49, 52, 55, 59, 66, 70, 78, 79, 87, 95, 99, 100, 101, 109, 115, 116, 126, 126, 137, 139, 150, 150, 156, 158, 170, 170, 185, 207, 212, 215, 226, 228, 288, 294, 304, 310, 314, 317, 345, 346, 351, 365, 371, 372, 453, 453, 462, 464, 532, 537, 538, 543, 561, 561, 579, 582, 606, 607, 626, 632, 954, 956, 956, 960, 979, 980, 998, 1001, 1013, 1014, 1019, 1021, 1044, 1061, 1064, 1115], "highest_polar_longitudinal_frequency_cm-1": 1154}, "structure": {"cell": {"a": 11.161, "b": 4.864, "c": 16.607, "beta": 93.48}, "sites": [["Sn", "4e", 0.0242, 0.2188, 0.3654], ["Sn", "4e", 0.3021, 0.7535, 0.7849], ["Sn", "4e", 0.3563, 0.1278, 0.5368], ["P", "4e", 0.1493, 0.694, 0.4753], ["P", "4e", 0.4775, 0.2197, 0.8515], ["O", "4e", 0.0529, 0.6722, 0.9178], ["O", "4e", 0.1241, 0.7353, 0.5644], ["O", "4e", 0.1505, 0.1165, 0.9542], ["O", "4e", 0.2751, 0.6872, 0.9623], ["O", "4e", 0.3713, 0.1473, 0.3031], ["O", "4e", 0.4, 0.7053, 0.179], ["O", "4e", 0.4556, 0.5917, 0.3513], ["O", "4e", 0.4858, 0.1703, 0.4403]], "relaxed_in": "r²SCAN", "starting_structure": "a measured one from the Crystallography Open Database"}, "ground_state": {"method": "r²SCAN", "program": "dft", "energy_above_hull_meV_per_atom": 0, "magnetic_order": "none"}, "notes_on_the_results": {"notes": ["Of the 4.80 that the ions add to the mean permittivity, 0.36 comes from the vibration at 230 cm⁻¹ (kinetic energy 54% O, 31% Sn and 15% P). The lowest vibration that adds 0.1 or more is at 45 cm⁻¹ (68% Sn, 21% O and 11% P), and adds 0.19. The polar vibrations' mean frequency, weighted by what each adds and taken over inverse squares, is 118 cm⁻¹. That leaves out those under 45 cm⁻¹, which together add only 0.06.", "The lowest optical vibration's kinetic energy is 68% Sn, 22% O and 10% P, and the highest one's 59% O and 41% P.", "The lowest vibration at Γ, at 20 cm⁻¹, is too near zero to tell whether the crystal would distort.", "The structure's symmetry forbids piezoelectricity.", "The remaining notes are on the crystal's structure and ground state.", "An estimate puts this formula's other structure higher. It rests on a stored DFT result in the DFT code's r²SCAN+rVV10, shifted by a fit to the scale of the DFT code's r²SCAN. Only the shift depends on a structure that a learned potential relaxed."]}, "run_times": {"this_property": ["r²SCAN DFPT Γ-point phonons, permittivity and Born charges with their ground state (52 atoms, 12 k-points, further k-points of its own for the field's response): 2.7 min on 16 vCPUs (AMD EPYC)."]}}